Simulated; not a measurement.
{"formula": "ScNbO4", "space_group": "Pnc2", "property": "lattice thermal conductivity", "of": {"temperature_K": 300}, "method": {"name": "the phonons' Boltzmann equation with three-phonon, four-phonon and isotope scattering, and wave-like tunnelling between branches, on forces from r²SCAN", "program": "The DFT code, phono3py 4.13 and FourPhonon 1.3, with our own scripts for the force constants", "known_error": "In our test of r²SCAN near 300 K on 44 crystals that are bonded in three dimensions, it lay typically 13% above single crystals' measured values and 50% above polycrystals', and one in ten was off by a factor of 2."}, "notes": ["The crystal is taken as perfectly ordered, and any mixing of its elements on one kind of site, as in a solid solution, would usually lower the conductivity, and greatly if their masses differ widely.", "The conductivity is a mean over directions, for the perfect lattice as it is at 0 K, whether or not that survives to this temperature.", "The force constants were fitted to the forces in 118 randomly displaced supercells, with Born charges found by perturbation theory with r²SCAN.", "The strongest bonds set the cubic forces' share, which says little of a loosely held atom.", "The carriers' medians are weighted by the heat that each mode carries, and that of the free path needn't be the product of the other two. These medians follow whichever modes still carry the heat, so more scattering can raise them.", "Branches are counted from the lowest at each wavevector.", "The phonons' mesh has 729 wavevectors, and a listed mode's share of the heat is that of all its equivalent wavevectors together. The modes nearest Γ also stand for the longer waves that the mesh misses, so their shares, and those of the lowest frequencies, depend on the mesh.", "Tunnelling between branches is in the conductivity, and is left out of the shares of the heat and of the medians.", "The grains' walls are taken to scatter every phonon. The values by axis within one grain have the bulk crystal's tunnelling.", "An element's sites are numbered in the order in which the structure lists them.", "Wavevectors q are in the reciprocal axes of the conventional cell.", "The remaining notes are on the crystal's structure and ground state.", "In a wide-gap oxide of Ti, V, Nb, Ta, Mo or W, the gap in r²SCAN is typically 0 to 15% below the measured edge of absorption, by our tests."], "structure": {"cell": {"a": 5.104, "b": 4.813, "c": 5.705}, "sites": [["Sc", "2a", 0, 0, 0], ["Nb", "2b", 0.5, 0, 0.3667], ["O", "4c", 0.189, 0.2115, 0.2853], ["O", "4c", 0.337, 0.7397, 0.5658]], "relaxed_in": "r²SCAN", "starting_structure": "a calculated one from the Alexandria database"}, "values": {"conductivity_W_per_m_K": 7.6, "conductivity_by_axis_W_per_m_K": {"a": 8.5, "b": 8.2, "c": 6.1}, "isotopically_pure_conductivity_W_per_m_K": 7.6, "conductivity_in_100_nm_grains_W_per_m_K": 5.3, "conductivity_by_axis_within_one_100_nm_grain_W_per_m_K": {"a": 5.9, "b": 5.6, "c": 4.4}, "frequency_below_which_heat_is_carried_in_100_nm_grains_cm-1": {"50%": 101, "90%": 276}, "percent_of_heat_by_the_lowest_three_branches_in_100_nm_grains": 68, "lattice_thermal_diffusivity_mm2_per_s": 2.9, "isochoric_heat_capacity_MJ_per_m3_K": 2.66, "heat_carriers": {"median_free_path_nm": 30, "median_speed_km_per_s": 3.5, "median_lifetime_ps": 7.2, "percent_of_heat_capacity_that_carries_half_the_heat": 0.97}, "frequency_below_which_heat_is_carried_cm-1": {"50%": 82, "90%": 233}, "percent_of_heat_by_frequency_cm-1": {"0 to 50": 23, "50 to 100": 41, "100 to 150": 16, "150 to 200": 7, "200 to 250": 5, "250 to 300": 3, "300 to 350": 2, "over 350": 4}, "percent_of_heat_by_branch": {"1": 28, "2": 26, "3": 24, "4": 3, "5": 3, "6": 2, "7 to 36": 15}, "modes_that_carry_the_most_heat": [{"branch": 3, "at": "q = (0, 1/9, 0)", "equivalent_wavevectors": 2, "frequency_cm-1": 57, "speed_km_per_s": 7.3, "lifetime_ps": 29, "percent_of_heat": 3.5}, {"branch": 2, "at": "q = (1/9, 0, 0)", "equivalent_wavevectors": 2, "frequency_cm-1": 33, "speed_km_per_s": 4.5, "lifetime_ps": 63, "percent_of_heat": 2.6}, {"branch": 3, "at": "q = (1/9, 0, 0)", "equivalent_wavevectors": 2, "frequency_cm-1": 55, "speed_km_per_s": 7.3, "lifetime_ps": 23, "percent_of_heat": 2.6}, {"branch": 1, "at": "q = (1/9, 0, 1/9)", "equivalent_wavevectors": 4, "frequency_cm-1": 40, "speed_km_per_s": 4.1, "lifetime_ps": 39, "percent_of_heat": 2.3}, {"branch": 3, "at": "q = (0, 0, 1/9)", "equivalent_wavevectors": 2, "frequency_cm-1": 46, "speed_km_per_s": 6.9, "lifetime_ps": 24, "percent_of_heat": 2.1}, {"branch": 3, "at": "q = (1/9, 1/9, 0)", "equivalent_wavevectors": 4, "frequency_cm-1": 83, "speed_km_per_s": 7.2, "lifetime_ps": 11, "percent_of_heat": 2.0}, {"branch": 1, "at": "q = (1/9, 1/9, 1/9)", "equivalent_wavevectors": 8, "frequency_cm-1": 41, "speed_km_per_s": 3.4, "lifetime_ps": 26, "percent_of_heat": 2.0}, {"branch": 2, "at": "q = (0, 1/9, 0)", "equivalent_wavevectors": 2, "frequency_cm-1": 34, "speed_km_per_s": 4.4, "lifetime_ps": 44, "percent_of_heat": 1.9}], "heat_capacity_weighted_anharmonic_linewidth_percent_of_frequency": 1.8, "cubic_forces_at_classical_thermal_displacements_percent_of_harmonic": 14, "four_phonon_percent_of_heat_carrying_phonons_scattering": 3, "tunnelling_percent_of_conductivity": 6}, "ground_state": {"method": "r²SCAN", "program": "dft", "energy_above_hull_meV_per_atom": 14, "magnetic_order": "none"}, "notes_on_the_results": {"notes": ["The conductivity would be 3% higher without four-phonon scattering, and unchanged in the relaxation-time approximation.", "Our own correction for the longest sound waves, which phono3py's mesh samples poorly, gives 13% of the conductivity.", "Tunnelling isn't calculated again for the mean values without four-phonon scattering, with one isotope of each element and in grains, but is held at 0.48 W/(m K).", "By the fitted force constants, the lowest optical mode at Γ is 154 cm⁻¹, moving the atoms mostly along b, with 41% of its kinetic energy on Nb, 31% on Sc and 28% on O (17% on O2 and 11% on O1); and the lowest mode of the waves that double the cell, at q = (0, 0, 1/2), is 89 cm⁻¹, with 53% of its kinetic energy on Nb, 26% on Sc and 21% on O (12% on O2).", "A separate calculation of its harmonic spectrum, by frozen waves, found no imaginary mode at its own wavevectors.", "The remaining notes are on the crystal's structure and ground state.", "The crystal lies 14 meV per atom above another structure of this formula, one from the Materials Project in space group P2/c."]}, "run_times": {"this_property": ["Drawing of randomly displaced supercells: 2 s on 4 vCPUs (AMD EPYC).", "r²SCAN single point, 36 runs: from 8 s (48 atoms, 12 k-points) to 23 s (60 atoms, 9 k-points) on 16 vCPUs, summing to 7.5 min.", "r²SCAN single point, 86 runs: from 10 s (48 atoms, 4 k-points) to 46 s (60 atoms, 6 k-points) on 4 vCPUs (AMD EPYC), summing to 30 min.", "r²SCAN DFPT permittivity and Born charges with their ground state (12 atoms, 72 k-points, further k-points of its own for the field's response): 11 s on 16 vCPUs (AMD EPYC).", "phono3py and FourPhonon, phonon Boltzmann transport with three-phonon scattering and randomly sampled four-phonon processes, after a fit of force constants to given forces (12 atoms, 729 three-phonon q-points): 4.1 min on 16 vCPUs (AMD EPYC).", "Together these used 5.2 vCPU-hours."]}}